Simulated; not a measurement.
{"formula": "NaCu(SO4)2", "space_group": "C2/m", "property": "magnetic ground state among collinear orders", "method": {"name": "r²SCAN", "program": "dft", "known_error": "On insulators without a U in our tests, it told rightly whether a magnet has a net moment or is an antiferromagnet in 124 of 135, missed measured ordered moments by 0.4 μB on average, and gave an order to 9 of 22 that really have none. Its competing phases and elements may have used any of our builds. Put on one zero, their energies agreed within 0.13 meV per atom in nine of ten, but about one magnetic run in fifty ended in another state."}, "notes": ["The moments are spins alone, and a site's is that within a sphere whose radius is about 0.4 of its atom's shortest bond.", "A label such as O1 counts that element's sites, in the structure's order."], "caution": "Some of these results are doubtful; see the notes after them.", "structure": {"cell": {"a": 7.851, "b": 5.158, "c": 7.026, "beta": 92.77}, "sites": [["Na", "2a", 0, 0, 0], ["Cu", "2c", 0, 0, 0.5], ["S", "4i", 0.3647, 0, 0.7164], ["O", "4i", 0.246, 0, 0.5469], ["O", "4i", 0.2857, 0, 0.8977], ["O", "8j", 0.0238, 0.2644, 0.294]], "relaxed_in": "r²SCAN", "starting_structure": "a calculated one, made by putting other elements into a structure from the Materials Project or the Crystallography Open Database and relaxing it with the learned potential PET-OMat"}, "values": {"magnetic_order": "antiferromagnetic", "kind_of_order_is_decided_in_this_method": true, "net_moment_μB_per_formula_unit": 0.0, "site_moments_μB": {"Cu": [1.03, -1.03], "O1": [0.08, -0.08], "O3": [0.09, -0.09]}, "list_of_orders": [{"order": "the ground state's order (spins opposed in half of the Cu–Cu pairs at 4.70 Å and all at 7.03 Å)", "energy_meV_per_magnetic_atom": -28}, {"order": "spins opposed in half of the Cu–Cu pairs at 4.70 Å and none at 7.03 Å", "energy_meV_per_magnetic_atom": -28}, {"order": "spins opposed in all of the Cu–Cu pairs at 4.70 Å and all at 7.03 Å", "energy_meV_per_magnetic_atom": -21}, {"order": "spins opposed in all of the Cu–Cu pairs at 4.70 Å and none at 7.03 Å", "energy_meV_per_magnetic_atom": -21}, {"order": "parallel spins", "energy_meV_per_magnetic_atom": 0}]}, "ground_state": {"method": "r²SCAN", "program": "dft", "energy_above_hull_meV_per_atom": 27}, "notes_on_the_results": {"notes": ["By their coarse meshes of k-points, the list's energies can be several meV off.", "Spins are opposed in half of the Cu–Cu pairs at 4.70 Å and in all at 5.16 Å. The spins form alternating (1 1 −1) layers, 3.7 Å apart.", "This is the lowest state found from seven collinear starts. The list's distances and energies, per Cu, are from rougher runs with fewer k-points, on the structure relaxed from parallel spins. With the two compared states relaxed and with the full k-points, this state lies 28 meV per Cu below parallel spins. The list leaves out further states, from −0.1 up.", "Without a U, the gap in r²SCAN of a compound with moments on an open d shell can be several times too narrow."]}}